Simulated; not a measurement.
{"title": "an adsorbed TaCl₃ taking Cl from the terrace, and leaving as TaCl₄, on Ta(110) with 6 Cl on the cell's terrace", "sort": "a metal adatom's uptake of a ligand, and its desorption", "process": "chemical etching, by neutral molecules or atoms in a vacuum, with no ions, light or solvent", "equation": "*TaCl₃ + *Cl → TaCl₄(g)", "notation": "A star marks an atom or group that is bound to the metal, and (g) one molecule in the gas. The adatom is written with every ligand that touches it, whether or not that also touches the terrace.", "surface": "Ta(110), with one Ta adatom as *TaCl₃, and 6 further Cl on the terrace in each cell (4.9 per nm²). A learned potential relaxed 240 arrangements, and DFT 3 of the lowest that have just those ligands on the adatom, a further Cl near it and a whole terrace. The lowest that kept those ligands and the terrace in DFT is used, and another form may be lower.", "series": [{"series": "A metal's adatom takes a ligand from the terrace and desorbs (the element that it takes: Cl; the atoms of that element that it already has: 3; its other ligands, which are O atoms: 0; the atoms of that element on the cell's terrace: 6)", "what_changes": "the metal and its face", "here": "Ta on Ta(110)"}, {"series": "A metal's adatom takes a ligand from the terrace and desorbs (the metal and its face: Ta on Ta(110); the element that it takes: Cl; its other ligands, which are O atoms: 0; the atoms of that element on the cell's terrace: 6)", "what_changes": "the atoms of that element that it already has", "here": 3}, {"series": "A metal's adatom takes a ligand from the terrace and desorbs (the metal and its face: Ta on Ta(110); the element that it takes: Cl; the atoms of that element that it already has: 3; its other ligands, which are O atoms: 0)", "what_changes": "the atoms of that element on the cell's terrace", "here": 6}], "method": {"slab": "The slab was cut from the bulk crystal, with 4 atomic layers. The lowest 2 are held at the bulk's places. For this record DFT relaxed all but the 32 held atoms of the slab's 74 (Ta₆₅Cl₉), in a periodic cell of 11.41 by 11.41 Å at 109° (1.23 nm²) that is 22.5 Å high.", "dft": "Plane-wave PAW DFT, with a cutoff of 510 eV (around which the plane waves fade out), a 3×3 mesh of k-points shifted from Γ by 0.5 and 0.5 of a step, Gaussian smearing of 0.2 eV and a dipole correction. Each gas is one molecule in a box, at the same cutoff. Structures were converged on r²SCAN+rVV10's own forces, to 0.03 eV/Å unless a doubt says otherwise, by our optimiser, in which a learned potential only chooses the next point. Each energy is then a single point with a search for lower electronic states, magnetic ones included. The values in rev-vdW-DF2 and RPBE are such single points on r²SCAN+rVV10's structures, and not those methods' own minima or saddles. RPBE has no dispersion term, so can put a state that dispersion binds, as it does a large adsorbed molecule, far too high.", "search": "Paths were searched with the potential PET-MAD (PET-MAD-S 1.6, learned from r²SCAN without spin), with D3(BJ) added. From 4 choices of reacting atoms it relaxed 384 poses with the bonds half made, tried to climb from 15 of them to saddles, and drove the bonds from 40 other starts, and found 44 paths, repeats included. The choices were of these sorts: with Cl pulled along the terrace; with Cl pulled off the terrace. 4 of the lowest paths were then tried in DFT. Each saddle has a negative curvature in DFT, and was followed down on both sides. A lower path, or another reaction altogether, may exist. Beside those counts, a second search from 53 new starts, with another learned potential, offered DFT two further paths. DFT's choice at that stage came from it. A further search with the first potential set a terrace's Cl down all around the group, and pulled it in from 6 places where it came to rest. That gave no path, or none that looked clearly better, for DFT to follow. The path from those searches leaves out a move of over 1 Å on the terrace. So a learned potential tried 150 hops, turns and uptakes, in search of a whole route, with any minima that the terrace's symmetry or an exchange of like atoms relates taken as one. DFT sized 3 routes, by a few steps of relaxation at new minima, and across the proposed modes of new saddles. The record gives the best that DFT then followed, with each saddle converged and followed down on both sides, and from intermediate 1 on it's the earlier path. ", "zero_point_terms": "They are harmonic, from the vibrations of 8 atoms at and around the reacting bonds, with all the others held.", "warnings": "The optimiser's points go through the program's interface for dynamics, which can warn of a trajectory's energy whenever the search jumps to an unrelated structure. A real change of electronic state at a given structure shows against its single point, and is then listed as a doubt."}, "known_errors": ["This sort of step hasn't been checked against measurements. In a related check of 14 measured bonds of H, O, Cl and I atoms to metals, r²SCAN+rVV10 overbound by a mean 12% (28% in the four with a halogen), where RPBE erred by 5%.", "In 25 such steps whose site and path were searched again, from other seeds and harder, the barrier moved by a mean 0.09 eV (16%). It fell by 0.1 to 0.2 eV in four, and rose by 0.1 to 0.5 eV in six. ", "Energies are electronic ones, extrapolated to no smearing, with no zero-point, thermal or entropy terms and no spin–orbit coupling. They hold for this slab and coverage, and the slab's size wasn't varied for this case.", "The adatom stands for one that a step edge, an ion or earlier etching has supplied, and the cost of making it isn't included. Real metals often etch through a thicker reacted layer, or as dimers and trimers, which weren't calculated."], "doubts": ["The leaving molecule has an open shell, for which semilocal DFT without spin–orbit coupling is less sure. That bears only on the energies to the gas."], "reacting_bonds": {"mechanism_searched": "The adatom binds one more Cl, which may also stay bound to the terrace. The path ends at the adsorbed TaCl₄, if that has a minimum, and the desorption is then given only as an energy.", "bonds_to_form": ["Ta65–Cl70"], "bonds_free_to_break_or_stay": ["Ta53–Cl70", "Ta57–Cl70", "Ta58–Cl70"]}, "outcome": "Two saddles were found on the path. The step's largest rise is from the surface before the step to the products apart. The path's end is barely a minimum, and would hardly last. The barrier's saddle is that of the approach across the terrace, with the new bond's atoms still 4.0 Å apart. The new bond forms over another saddle than the barrier's, which r²SCAN+rVV10 puts at +0.47 eV from the surface before the step. At the path's end the new ligand is on 2 terrace atoms.", "values": [{"quantity": "barrier", "definition": "The energy of saddle 1 less that of the surface before the step. It's the path's largest rise from a minimum to a later saddle.", "eV": {"r²SCAN+rVV10": 0.55, "rev-vdW-DF2": 0.47, "RPBE": 0.48}, "agreement": "The slab's 2 methods with dispersion span 0.08 eV, or 15% of r²SCAN+rVV10's value.", "zero_point_term_to_add_eV": {"r²SCAN+rVV10": -0.01}}, {"quantity": "reverse barrier", "definition": "The energy of saddle 2 less that of the path's end. It's the largest such rise on the way back from the path's end, from a minimum that has the new bond, and before any clearly lower one that lacks it.", "eV": {"r²SCAN+rVV10": 0.01, "rev-vdW-DF2": 0.01, "RPBE": 0.03}, "agreement": "The slab's 2 methods with dispersion span 0.00 eV.", "zero_point_term_to_add_eV": {"r²SCAN+rVV10": 0.0}}, {"quantity": "largest rise", "definition": "Each method's own largest rise from one state to a later one, between the reactants and the products, among the states that it calculated. In r²SCAN+rVV10 it's from the surface before the step to the products apart.", "eV": {"r²SCAN+rVV10": 4.87, "rev-vdW-DF2": 4.35, "RPBE": 2.01}, "agreement": "The slab's 2 methods with dispersion span 0.52 eV, or 11% of r²SCAN+rVV10's value.", "zero_point_term_to_add_eV": {"r²SCAN+rVV10": -0.03}}, {"quantity": "reaction energy", "definition": "The energy of the products apart less that of the surface before the step. It's negative where the step releases energy. The surface after is the lowest of 3 relaxed forms.", "eV": {"r²SCAN+rVV10": 4.87, "rev-vdW-DF2": 4.35, "RPBE": 2.01}, "agreement": "The slab's 2 methods with dispersion agree on the sign, and span 0.52 eV, or 11% of r²SCAN+rVV10's value. RPBE, without dispersion, has the same sign as r²SCAN+rVV10.", "zero_point_term_to_add_eV": {"r²SCAN+rVV10": -0.03}}, {"quantity": "reaction energy before anything leaves", "definition": "The energy of the path's end less that of the surface before the step. The path's end may not be the adsorbed product's lowest form.", "eV": {"r²SCAN+rVV10": 0.46, "rev-vdW-DF2": 0.41, "RPBE": 0.43}, "agreement": "The slab's 2 methods with dispersion agree on the sign, and span 0.05 eV, or 11% of r²SCAN+rVV10's value. RPBE, without dispersion, has the same sign as r²SCAN+rVV10.", "zero_point_term_to_add_eV": {"r²SCAN+rVV10": 0.0}}, {"quantity": "desorption energy of what leaves", "definition": "The energy of the products apart less that of the path's end. It includes the surface's relaxation afterwards, and no barrier to it was searched for. The path's end may not be the adsorbed product's lowest form.", "eV": {"r²SCAN+rVV10": 4.4, "rev-vdW-DF2": 3.94, "RPBE": 1.57}, "agreement": "The slab's 2 methods with dispersion agree on the sign, and span 0.46 eV, or 10% of r²SCAN+rVV10's value. RPBE, without dispersion, has the same sign as r²SCAN+rVV10.", "zero_point_term_to_add_eV": {"r²SCAN+rVV10": -0.03}}, {"quantity": "reaction energy to the lowest adsorbed product found", "definition": "The energy of the lowest adsorbed product of a separate search, to which no path was calculated, less that of the surface before the step. In it the adatom is on 3 terrace atoms, and has Cl at 2.43 Å (on 1 terrace atom), Cl at 2.44 Å (on 1 terrace atom), Cl at 2.64 Å (on 3 terrace atoms) and Cl at 2.70 Å (on 3 terrace atoms).", "eV": {"r²SCAN+rVV10": 0.34, "rev-vdW-DF2": 0.2, "RPBE": 0.04}, "agreement": "The slab's 2 methods with dispersion agree on the sign, and span 0.14 eV, or 41% of r²SCAN+rVV10's value. RPBE, without dispersion, has the same sign as r²SCAN+rVV10."}, {"quantity": "desorption energy from the lowest adsorbed product found", "definition": "The energy of the products apart less that of this adsorbed product. No barrier to it was searched for.", "eV": {"r²SCAN+rVV10": 4.53, "rev-vdW-DF2": 4.15, "RPBE": 1.97}, "agreement": "The slab's 2 methods with dispersion agree on the sign, and span 0.38 eV, or 8% of r²SCAN+rVV10's value. RPBE, without dispersion, has the same sign as r²SCAN+rVV10."}], "rate_constants": {"about": "log₁₀ of rates in s⁻¹ over one saddle at one site, by harmonic transition-state theory. Each takes its method's energies, and r²SCAN+rVV10's quantum vibrations of the atoms that the zero-point terms cover, with those under 50 cm⁻¹ raised to that. The spread is that of the methods with dispersion. It isn't the whole error, since tunnelling, other paths, anharmonic motion and the other atoms' entropy are left out. None is given where a barrier is too low for the theory, or from a molecule that the method binds by under 3kT. They haven't been checked against measurements, and aren't rates of growth or etching.", "tables": [{"of": "From the surface before the step over saddle 1. The products lie above this saddle, so the whole step can be far slower.", "rates": [{"celsius": 25, "log10_per_second": {"r²SCAN+rVV10": 3.4, "rev-vdW-DF2": 4.8, "RPBE": 4.7}, "spread_in_decades": 1.4}, {"celsius": 250, "log10_per_second": {"r²SCAN+rVV10": 7.5, "rev-vdW-DF2": 8.3, "RPBE": 8.2}, "spread_in_decades": 0.8}, {"celsius": 600, "log10_per_second": {"r²SCAN+rVV10": 9.6, "rev-vdW-DF2": 10.1, "RPBE": 10.0}, "spread_in_decades": 0.5}]}]}, "notes": ["In the surface after the step the other adsorbed Cl atoms are in the lowest arrangement that was relaxed for this record, so the energies to the gas include their rearranging."], "states": {"about": "All of these are r²SCAN+rVV10's, unless a key names another method. An atom's number is its place in the cell, and a bonded neighbour is any atom within about 1.3 times the sum of the covalent radii, which at a saddle can be a mere contact. Energies count from the surface before the step, with any arriving gas far away. An imaginary wavenumber is from DFT's curvature along a direction that the optimiser's model gave, so its size is a lower limit. Atoms' moments are Hirshfeld's. Where a molecule has no bound empty level, its LUMO is a state of its box. A d band's centre is taken from 10 eV below the Fermi level to 5 eV above. The dipole is the whole cell's, and is positive where its positive end is on top.", "in_order": [{"state": "the surface before the step", "is": "a minimum", "energy_eV": 0.0, "lengths_Å": {"Ta65–Cl70": 5.08, "Ta53–Cl70": 4.14, "Ta57–Cl70": 2.57, "Ta58–Cl70": 2.56}, "bonded_neighbours_Å": {"Ta53": "Cl68 2.68, 11 Ta at 2.69 to 3.37", "Ta57": "Cl70 2.57, Cl74 2.90, 10 Ta at 2.76 to 3.34", "Ta58": "Cl72 2.54, Cl70 2.56, 10 Ta at 2.81 to 3.45", "Ta65": "Cl66 2.35, Cl68 2.55, Cl67 2.55, Ta53 2.69, Ta52 2.69, Ta56 2.77, Ta49 3.38", "Cl70": "Ta58 2.56, Ta62 2.57, Ta57 2.57"}, "bader_charges_e": {"Ta53": 0.2, "Ta57": 0.2, "Ta58": 0.4, "Ta65": 0.67, "Cl70": -0.7}, "work_function_eV": 3.91, "d_band_centres_from_the_fermi_level_eV": {"Ta53": 0.58, "Ta57": 0.54, "Ta58": 0.53, "Ta65": 0.35}, "dipole_e_Å": 0.74}, {"state": "the path's start", "is": "a minimum", "energy_eV": 0.0, "lengths_Å": {"Ta65–Cl70": 5.08, "Ta53–Cl70": 4.14, "Ta57–Cl70": 2.57, "Ta58–Cl70": 2.56}}, {"state": "saddle 1", "is": "a saddle", "energy_eV": 0.55, "lengths_Å": {"Ta65–Cl70": 3.98, "Ta53–Cl70": 3.26, "Ta57–Cl70": 2.48, "Ta58–Cl70": 2.57}, "angles_deg": {"Ta53–Cl70–Ta65": 42, "Ta57–Cl70–Ta65": 82, "Ta58–Cl70–Ta65": 108}, "imaginary_wavenumber_per_cm": 93, "bonded_neighbours_Å": {"Ta53": "Cl68 2.67, 11 Ta at 2.69 to 3.35", "Ta57": "Cl70 2.48, Cl74 2.87, 10 Ta at 2.84 to 3.31", "Ta58": "Cl70 2.57, Cl72 2.58, 10 Ta at 2.81 to 3.35", "Ta65": "Cl66 2.34, Cl67 2.53, Cl68 2.55, Ta52 2.65, Ta53 2.69, Ta56 2.81, Ta49 3.35", "Cl70": "Ta57 2.48, Ta58 2.57"}, "bader_charges_e": {"Ta53": 0.27, "Ta57": 0.3, "Ta58": 0.38, "Ta65": 0.69, "Cl70": -0.69}, "work_function_eV": 3.94, "dipole_e_Å": 0.72, "other_bonds_since_the_reactants": "Ta62–Cl70 parted"}, {"state": "intermediate 1", "is": "a minimum", "energy_eV": 0.34, "lengths_Å": {"Ta65–Cl70": 3.45, "Ta53–Cl70": 2.61, "Ta57–Cl70": 2.46, "Ta58–Cl70": 2.63}, "bonded_neighbours_Å": {"Ta53": "Cl70 2.61, Cl68 2.69, 11 Ta at 2.68 to 3.38", "Ta57": "Cl70 2.46, Cl74 2.83, 10 Ta at 2.76 to 3.41", "Ta58": "Cl72 2.57, Cl70 2.63, 10 Ta at 2.78 to 3.35", "Ta65": "Cl66 2.35, Cl67 2.53, Cl68 2.56, Ta52 2.65, Ta53 2.68, Ta56 2.84, Ta49 3.33", "Cl70": "Ta57 2.46, Ta53 2.61, Ta58 2.63"}, "bader_charges_e": {"Ta53": 0.4, "Ta57": 0.27, "Ta58": 0.32, "Ta65": 0.7, "Cl70": -0.7}, "work_function_eV": 3.87, "dipole_e_Å": 0.77, "other_bonds_since_the_reactants": "Ta62–Cl70 parted"}, {"state": "saddle 2", "is": "a saddle", "energy_eV": 0.47, "lengths_Å": {"Ta65–Cl70": 2.82, "Ta53–Cl70": 2.64, "Ta57–Cl70": 2.53, "Ta58–Cl70": 3.18}, "angles_deg": {"Ta53–Cl70–Ta65": 57, "Ta57–Cl70–Ta65": 109, "Ta58–Cl70–Ta65": 122}, "imaginary_wavenumber_per_cm": 55, "bonded_neighbours_Å": {"Ta53": "11 Ta at 2.62 to 3.38, Cl70 2.64, Cl68 2.78", "Ta57": "Cl70 2.53, Cl74 2.90, 10 Ta at 2.78 to 3.47", "Ta58": "Cl72 2.54, 10 Ta at 2.76 to 3.35", "Ta65": "Cl66 2.38, Cl67 2.52, Cl68 2.55, Cl70 2.82, Ta53 2.62, Ta52 2.77, Ta56 2.84, Ta49 3.34", "Cl70": "Ta57 2.53, Ta53 2.64, Ta65 2.82"}, "bader_charges_e": {"Ta53": 0.34, "Ta57": 0.23, "Ta58": 0.22, "Ta65": 0.81, "Cl70": -0.7}, "work_function_eV": 3.92, "dipole_e_Å": 0.73, "other_bonds_since_the_reactants": "Ta62–Cl70 parted"}, {"state": "the path's end", "is": "a minimum", "energy_eV": 0.46, "lengths_Å": {"Ta65–Cl70": 2.66, "Ta53–Cl70": 2.67, "Ta57–Cl70": 2.57, "Ta58–Cl70": 3.41}, "bonded_neighbours_Å": {"Ta53": "11 Ta at 2.62 to 3.39, Cl70 2.67, Cl68 2.78", "Ta57": "Cl70 2.57, Cl74 2.93, 10 Ta at 2.78 to 3.48", "Ta58": "Cl72 2.53, 10 Ta at 2.76 to 3.34", "Ta65": "Cl66 2.40, Cl67 2.52, Cl68 2.56, Cl70 2.66, Ta53 2.62, Ta52 2.81, Ta56 2.83, Ta49 3.36", "Cl70": "Ta57 2.57, Ta65 2.66, Ta53 2.67"}, "bader_charges_e": {"Ta53": 0.32, "Ta57": 0.21, "Ta58": 0.21, "Ta65": 0.85, "Cl70": -0.69}, "work_function_eV": 3.95, "dipole_e_Å": 0.72, "other_bonds_since_the_reactants": "Ta62–Cl70 parted"}, {"state": "the surface after the step", "is": "a minimum", "bonded_neighbours_Å": {"Ta53": "10 Ta at 2.76 to 3.34, Cl69 3.01", "Ta57": "Cl69 2.51, 10 Ta at 2.72 to 3.54", "Ta58": "10 Ta at 2.77 to 3.34, Cl72 2.83"}, "bader_charges_e": {"Ta53": 0.0, "Ta57": 0.1, "Ta58": 0.04}, "work_function_eV": 4.35, "dipole_e_Å": 0.47}, {"state": "the leaving gas", "is": "a molecule of TaCl₄", "lengths_Å": {"Ta65–Cl70": 2.27}, "bonded_neighbours_Å": {"Ta65": "Cl68 2.27, Cl66 2.27, Cl67 2.27, Cl70 2.27", "Cl70": "Ta65 2.27"}, "bader_charges_e": {"Ta65": 2.19, "Cl70": -0.55}, "moments_muB": {"molecule": 1.0, "Ta65": 0.78}, "homo_lumo_gap_eV": {"r²SCAN+rVV10": 1.08}}]}, "structures": {"about": "Positions in Å of the reacting groups and the atoms that hold them, with the vacuum along +z. The minima and saddles are r²SCAN+rVV10's. The slab is periodic in its plane, so two bonded atoms may be printed a cell apart.", "the path's start": "Ta49 3.76 5.41 13.00; Ta52 4.78 2.62 12.86; Ta53 6.73 5.38 12.86; Ta54 5.67 8.09 13.01; Ta56 7.63 2.67 12.95; Ta57 9.49 5.34 13.00; Ta58 8.53 7.99 12.95; Ta62 11.40 8.07 13.01; Ta64 1.88 2.71 13.01; Ta65 6.03 3.80 14.92; Cl66 7.84 2.52 15.69; Cl67 3.48 3.66 14.96; Cl68 5.31 6.25 14.96; Cl70 9.94 7.05 14.86", "saddle 1": "Ta49 3.77 5.42 13.01; Ta52 4.77 2.62 12.86; Ta53 6.69 5.37 12.89; Ta54 5.66 8.10 13.03; Ta56 7.62 2.66 12.97; Ta57 9.55 5.32 12.95; Ta58 8.60 8.02 13.00; Ta62 11.41 8.06 12.94; Ta64 1.86 2.70 13.02; Ta65 5.96 3.77 14.93; Cl66 7.85 2.61 15.67; Cl67 3.43 3.69 14.95; Cl68 5.32 6.24 15.00; Cl70 8.88 6.48 15.03", "saddle 2": "Ta49 3.75 5.40 12.99; Ta52 4.77 2.64 12.87; Ta53 6.70 5.41 12.92; Ta54 5.65 8.12 13.03; Ta56 7.55 2.62 12.99; Ta57 9.60 5.42 12.94; Ta58 8.61 8.03 12.91; Ta62 11.37 8.04 12.94; Ta64 1.87 2.71 13.02; Ta65 6.01 3.95 14.98; Cl66 7.78 2.49 15.63; Cl67 3.51 3.61 14.99; Cl68 5.10 6.32 15.01; Cl70 8.22 5.71 15.05", "the path's end": "Ta49 3.75 5.39 13.00; Ta52 4.77 2.63 12.86; Ta53 6.71 5.42 12.91; Ta54 5.67 8.12 13.03; Ta56 7.53 2.61 12.98; Ta57 9.57 5.44 12.97; Ta58 8.61 8.05 12.87; Ta62 11.37 8.04 12.94; Ta64 1.87 2.72 13.03; Ta65 6.05 3.95 14.98; Cl66 7.72 2.36 15.63; Cl67 3.56 3.58 15.02; Cl68 5.12 6.33 15.00; Cl70 8.19 5.53 15.14"}, "run_times": ["search for an adatom's site with the learned potential PET-MAD and D3(BJ), 2 runs (74 atoms): 386 s each on 16 vCPUs (AMD EPYC, Intel Xeon).", "r²SCAN+rVV10 relaxation, with the learned potential PET-MAD choosing the steps, 10 runs (69 to 74 atoms): 350 to 848 s each on 16 vCPUs (AMD EPYC, AMD EPYC 9755, Intel Xeon, Intel Xeon Platinum 8375C).", "r²SCAN+rVV10 single point, with a search for lower electronic states, 14 runs (69 to 74 atoms): 1,194 to 2,832 s each on 16 vCPUs (AMD EPYC, AMD EPYC 9755, Intel Xeon).", "r²SCAN+rVV10 relaxations of a molecule in the DFT code, from several shapes and spins (5 atoms): 334 s on 8 vCPUs (AMD EPYC).", "starts for a second search with the learned potential PET-MAD and D3(BJ), 2 runs (74 atoms): 228 to 234 s each on 8 vCPUs (Intel Xeon).", "searches for saddles and their ends with a learned potential, and not DFT, 7 runs (74 atoms): 20 to 105 s each on one shared H100.", "single points on a second search's paths with the learned potential PET-MAD and D3(BJ), 2 runs (74 atoms): 85 to 100 s each on 4 vCPUs (AMD EPYC).", "search for the step's paths with the learned potential PET-MAD and D3(BJ), 2 runs (74 atoms): 504 to 1,336 s each on 16 vCPUs (AMD EPYC).", "r²SCAN+rVV10 search for saddles and their ends in the DFT code, with the learned potential PET-MAD choosing the steps, 2 runs (74 atoms): 3,031 to 3,155 s each on 16 vCPUs (AMD EPYC, AMD EPYC 9755).", "relaxations with the learned potential PET-MAD and D3(BJ) (69 atoms): 206 s on 8 vCPUs (AMD EPYC).", "r²SCAN+rVV10 relaxation of a molecule in the DFT code, with the learned potential PET-MAD choosing the steps, 2 runs (5 atoms): 173 to 443 s each on 8 vCPUs (Intel Xeon).", "r²SCAN+rVV10 single point of a molecule in the DFT code, with a search for lower electronic states, 2 runs (5 atoms): 97 to 118 s each on 8 vCPUs (Intel Xeon).", "rev-vdW-DF2 single point of a molecule in the DFT code, with a search for lower electronic states (5 atoms): 71 s on 8 vCPUs (Intel Xeon).", "RPBE single point of a molecule in the DFT code, with a search for lower electronic states (5 atoms): 41 s on 8 vCPUs (Intel Xeon).", "rev-vdW-DF2 single point, with a search for lower electronic states, 4 runs (74 atoms): 606 to 1,194 s each on 16 vCPUs (AMD EPYC, AMD EPYC 9755, Intel Xeon).", "RPBE single point, with a search for lower electronic states, 4 runs (74 atoms): 935 to 3,485 s each on 16 vCPUs (AMD EPYC 9755, Intel Xeon, Intel Xeon 6975P-C).", "rev-vdW-DF2 single points on 3 structures in the DFT code, with a search for lower electronic states (74 atoms): 1,578 s on 16 vCPUs (AMD EPYC).", "RPBE single points on 3 structures in the DFT code, with a search for lower electronic states (74 atoms): 2,668 s on 16 vCPUs (Intel Xeon).", "r²SCAN+rVV10 force constants by finite differences in the DFT code, 6 runs (69 to 74 atoms): 2,275 to 8,057 s each on 16 vCPUs (AMD EPYC 9755, Intel Xeon, Intel Xeon Platinum 8259CL).", "r²SCAN+rVV10 force constants by finite differences in the DFT code (5 atoms): 301 s on 8 vCPUs (Intel Xeon).", "search for paths from an adatom's other sides with the learned potential PET-MAD and D3(BJ) (74 atoms): 702 s on 16 vCPUs (Intel Xeon).", "relaxations with a learned potential, and not DFT (74 atoms): 1 s on one shared H100.", "r²SCAN+rVV10 rough relaxation of a proposed saddle across its mode in the DFT code, with the learned potential PET-MAD choosing the steps, 6 runs (74 atoms): 255 to 336 s each on 16 vCPUs (AMD EPYC 9755, Intel Xeon 6975P-C).", "r²SCAN+rVV10 rough relaxation of a proposed minimum in the DFT code, with the learned potential PET-MAD choosing the steps, 3 runs (74 atoms): 306 to 358 s each on 16 vCPUs (AMD EPYC 9755)."]}